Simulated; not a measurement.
{"formula": "AgInZrBr6", "space_group": "P-31c", "property": "orbital make-up of the electronic states", "method": {"name": "r²SCAN+rVV10, with Löwdin's projections of the states", "program": "our DFT code", "known_error": "In our tests on 61 crystals, our DFT code and VASP agreed within 0.05 eV on a centre and 1 point on a share nine times in ten, but another choice of orbitals often changes a share by 10 to 60% of itself, and typically moves a centre by 0.1 eV, or by 0.3 for an early metal's d and 0.7 for a metal's p."}, "notes": ["Our DFT code projects the states on free atoms' orbitals, made orthogonal by Löwdin's method, and our own script averages over energy, so counts and shares are approximate.", "A shell's centre is the mean energy of the middle 80% of its filled states, over all its element's atoms, and its marks are the means around their 10% and 90% points. Its count includes its share of the bonds, so a formally empty shell has one too.", "Energies are from the valence-band top, and states are counted down to −12 eV, or −17 for In 5s, In 5p, Zr 4d and Br 4p. A shell may have gaps between its marks, so its centre is a mean and needn't be a level. Weight in a distant band can pull a mark far out, and the centre too.", "The shares of the highest filled and the lowest empty state are means over any states that are degenerate with them. Those within 0.3 eV can differ, since a flatter band nearby can outweigh that state.", "The rest of the states lies in shells that aren't named, such as most elements' outer s, or in no orbital, as between the atoms. Most metals' empty p shells aren't projected on, so their neighbours' counts and shares take in part of that weight.", "These states are calculated without spin–orbit coupling, which would split Br 4p and In 5p.", "The remaining notes are on the crystal's structure and ground state.", "r²SCAN+rVV10 puts Cu's and Ag's filled d levels too high, so such a compound's gap is typically 1 to 2 eV too narrow, and can close."], "values": {"filled_shells": {"Ag 4d": {"electrons_per_atom": 9.9, "centre_eV": -2.5, "lower_mark_eV": -3.9, "upper_mark_eV": -1.0}, "In 5s": {"electrons_per_atom": 1.9, "centre_eV": -2.49, "lower_mark_eV": -5.1, "upper_mark_eV": -0.2}, "In 5p": {"electrons_per_atom": 0.8, "centre_eV": null, "lower_mark_eV": null, "upper_mark_eV": -1.8}, "Zr 4d": {"electrons_per_atom": 2.5, "centre_eV": null, "lower_mark_eV": null, "upper_mark_eV": -1.8}, "Br 4p": {"electrons_per_atom": 5.4, "centre_eV": -2.92, "lower_mark_eV": -4.3, "upper_mark_eV": -1.3}}, "shares_within_0.3_eV_of_the_valence_band_top_percent": {"Br 4p": 50, "In 5s": 33, "Ag 4d": 11, "Zr 4d": 4, "In 5p": 1, "the rest": 2}, "shares_within_0.3_eV_of_the_conduction_band_bottom_percent": {"Zr 4d": 77, "Br 4p": 12, "In 5p": 4, "the rest": 7}, "shares_of_the_highest_filled_state_percent": {"Br 4p": 53, "In 5s": 30, "Ag 4d": 14, "Zr 4d": 2, "the rest": 1}, "shares_of_the_lowest_empty_state_percent": {"Zr 4d": 78, "In 5p": 10, "Br 4p": 6, "the rest": 6}}, "structure": {"cell": {"a": 7.165, "c": 13.224}, "sites": [["Ag", "2c", "1/3", "2/3", 0.25], ["In", "2b", 0, 0, 0], ["Zr", "2d", "2/3", "1/3", 0.25], ["Br", "12i", 0.0223, 0.3826, 0.6328]], "relaxed_in": "r²SCAN+rVV10", "starting_structure": "a calculated one from the Alexandria database"}, "ground_state": {"method": "r²SCAN+rVV10", "program": "our DFT code", "energy_above_hull_meV_per_atom": 78, "magnetic_order": "none"}, "notes_on_the_results": {"notes": ["Part of In 5p lies far down, among the s bands, which pull its lower mark down to −15.0 eV, and can pull its centre too, which comes out at −5.51 eV, so neither is given as a value.", "Part of Zr 4d lies far down, among the s bands, which pull its lower mark down to −10.7 eV, and can pull its centre too, which comes out at −3.89 eV, so neither is given as a value."]}, "run_times": {"this_property": ["Our DFT code, r²SCAN+rVV10 single point with density of states (18 atoms, 48 k-points, 405-point k-mesh for the density of states): 49 s on 16 vCPUs (Intel Xeon)."]}}